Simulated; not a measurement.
{"formula": "Ti4Al2CN", "space_group": "P-3m1", "property": "plasma frequency and Fermi velocity", "method": {"name": "r²SCAN", "program": "The DFT code and BoltzTraP2 26.3.1", "known_error": "In our tests on 28 metals, its plasma frequencies missed the measured ones by 13% in the median and were mostly too high, most of all in the magnets Fe and FeSn, at 1.7 and 2.6 times the measured."}, "notes": ["BoltzTraP2 interpolated the bands from 236 irreducible k-points. The sums over the Fermi surface are at 300 K, without spin–orbit coupling. The plasma frequency is Drude's, unscreened. All electrons are taken to have one mean free path λ, which isn't calculated. Correlations that make electrons heavier are left out."], "structure": {"cell": {"a": 3.018, "c": 13.642}, "sites": [["Ti", "2d", "1/3", "2/3", 0.0851], ["Ti", "2d", "1/3", "2/3", 0.4159], ["Al", "2d", "1/3", "2/3", 0.748], ["C", "1a", 0, 0, 0], ["N", "1b", 0, 0, 0.5]], "relaxed_in": "r²SCAN", "starting_structure": "a calculated one from the Materials Project"}, "values": {"plasma_frequency_eV": 3.21, "rms_fermi_velocity_1e5_m_per_s": 3.12, "resistivity_times_mean_free_path_1e-16_ohm_m2": 17.0, "lowest_plasma_frequency_eV": 2.38, "highest_plasma_frequency_eV": 3.56, "resistivity_times_mean_free_path_along_best_axis_1e-16_ohm_m2": 15.1, "resistivity_times_mean_free_path_along_worst_axis_1e-16_ohm_m2": 22.7}, "ground_state": {"method": "r²SCAN", "program": "dft", "energy_above_hull_meV_per_atom": 4, "magnetic_order": "none"}, "notes_on_the_results": {"notes": ["The plasma frequency is 3.56 eV in the ab plane and 2.38 along c, with a root mean square of 3.21. On their own k-mesh, these sums have 0.55 states per eV and atom at the Fermi level.", "The resistivity times λ is 15.1 × 10⁻¹⁶ Ω m² in the ab plane and 22.7 along c, with a harmonic mean of 17.0."]}, "run_times": {"this_property": ["r²SCAN single point with band energies (8 atoms, 441 k-points, bands at 100 k-points): 10 s on 4 vCPUs (AMD EPYC).", "r²SCAN single point with band energies, 2 runs (8 atoms, 441 k-points): 7 s (bands at 236 k-points) and 10 s (bands at 320 k-points) on 16 vCPUs (AMD EPYC).", "BoltzTraP2, band interpolation and Boltzmann transport, 2 runs (8 atoms, 6 bands): 5 s (100 irreducible k-points) and 6 s (236 irreducible k-points) on 4 vCPUs (Intel Xeon).", "Together these used 5.9 vCPU-minutes."]}}